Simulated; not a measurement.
{"formula": "VNi12Al3", "space_group": "P4/mmm", "property": "Bader charges", "method": {"name": "r²SCAN, with Bader's analysis of the density", "program": "our DFT code", "known_error": "In our tests on over 100 crystals, our DFT code's and VASP's mean charges of an element differed by 0.01 e in the median, and by about 0.3 e at most, in perchlorates, where our DFT code's match a calculation with all the electrons."}, "notes": ["Sites are numbered by element in the order of the structure's list, and are given only where an element's atoms differ by 0.05 e or more.", "A Bader charge is not an oxidation state: in a salt it's usually smaller, and in an alloy it also counts how the atoms share the space.", "Our own script averages the atoms' charges, and gives any maximum of the density on a bond between two like atoms of a non-metal or metalloid to those atoms.", "Electrons between the atoms, as in an electride, count as an atom's unless the density has a maximum there."], "caution": "The crystal's structure or ground state is in some doubt; see the notes after the results.", "values": {"mean_charges_e": {"V": 1.17, "Ni": -0.61, "Al": 2.04}, "charges_of_unlike_sites_e": {"Ni1": -0.37, "Ni2": -0.68, "Ni3": -0.71, "Ni4": -0.51, "Ni5": -0.7}, "mean_basin_volumes_Å3": {"V": 8.9, "Ni": 12.5, "Al": 5.0}}, "structure": {"cell": {"a": 3.524, "c": 14.059}, "sites": [["V", "1a", 0, 0, 0], ["Ni", "1c", 0.5, 0.5, 0], ["Ni", "1d", 0.5, 0.5, 0.5], ["Ni", "2h", 0.5, 0.5, 0.2487], ["Ni", "4i", 0, 0.5, 0.1221], ["Ni", "4i", 0, 0.5, 0.3749], ["Al", "1b", 0, 0, 0.5], ["Al", "2g", 0, 0, 0.251]], "relaxed_in": "r²SCAN", "starting_structure": "a calculated one from the Alexandria database"}, "ground_state": {"method": "r²SCAN", "program": "our DFT code", "energy_above_hull_meV_per_atom": 1, "magnetic_order": "ferromagnetic", "kind_of_order_is_decided_in_this_method": false}, "notes_on_the_results": {"notes": ["The remaining notes are on the crystal's structure and ground state.", "The magnetic order is undecided, since the lowest states are too close to rank with confidence. DFT often gives a metal weak moments that the real one lacks, so this one's may not be real."]}, "run_times": {"this_property": ["Our DFT code, r²SCAN single point with Bader charges (16 atoms, 1,568 k-points, spin-polarised): 1.8 min on 16 vCPUs (AMD EPYC)."]}}